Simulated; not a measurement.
{"formula": "U(C2O4)2·2H2O", "space_group": "C2/c", "property": "Bader charges", "method": {"name": "r²SCAN+rVV10, with Bader's analysis of the density", "program": "our DFT code", "known_error": "In our tests on over 100 crystals, our DFT code's and VASP's mean charges of an element differed by 0.01 e in the median, and by about 0.3 e at most, in perchlorates, where our DFT code's match a calculation with all the electrons."}, "notes": ["A Bader charge is not an oxidation state: in a salt it's usually smaller, and in an alloy it also counts how the atoms share the space.", "Our own script averages the atoms' charges, and gives any maximum of the density on a bond between two like atoms of a non-metal or metalloid to those atoms.", "The values leave out spin–orbit coupling.", "The remaining notes are on the crystal's structure and ground state.", "A partly filled 5f shell has several states in r²SCAN, and a calculation can end in one that is up to 0.1 eV per atom above the lowest, with another gap and another ranking of the magnetic orders.", "The ground state's moments on uranium are the spins alone, without the orbital moments that spin–orbit coupling brings. The real moments on uranium, and their order, may be quite different, or they may vanish.", "r²SCAN puts the filled 5f levels of uranium too high and the empty ones too low, so the real gap may be much wider than r²SCAN's, as it was by 1.5 to 2 eV in our tests of three dioxides.", "With spin–orbit coupling a gap in r²SCAN+rVV10 is usually too narrow, so it needn't be nearer the real one than the gap without.", "r²SCAN+rVV10 can choose the wrong magnetic order, or give one to a crystal that really has none."], "caution": "The crystal's structure or ground state is in some doubt; see the notes after the results.", "structure": {"cell": {"a": 9.986, "b": 8.456, "c": 9.539, "beta": 89.85}, "sites": [["U", "4e", 0, 0.2458, 0.25], ["H", "8f", 0.2117, 0.1332, 0.7699], ["H", "8f", 0.2055, 0.2559, 0.6443], ["C", "8f", 0.0531, 0.4558, 0.5418], ["C", "8f", 0.067, 0.0337, 0.9749], ["O", "8f", 0.0912, 0.325, 0.4952], ["O", "8f", 0.0938, 0.4773, 0.1508], ["O", "8f", 0.1063, 0.0139, 0.3564], ["O", "8f", 0.1252, 0.1278, 0.0545], ["O", "8f", 0.2462, 0.2732, 0.2711]], "relaxed_in": "r²SCAN+rVV10", "starting_structure": "a measured one from the Crystallography Open Database"}, "values": {"mean_charges_e": {"U": 2.8, "H": 0.64, "C": 1.75, "O": -1.24}, "mean_basin_volumes_Å3": {"U": 15.6, "H": 1.8, "C": 5.1, "O": 15.4}}, "ground_state": {"method": "r²SCAN+rVV10", "program": "our DFT code", "energy_above_hull_meV_per_atom": 60, "magnetic_order": "ferromagnetic", "kind_of_order_is_decided_in_this_method": false}, "notes_on_the_results": {"notes": ["The basins leave out 2% of the cell, where the density is under 0.001 electrons per bohr³.", "The remaining notes are on the crystal's structure and ground state.", "The magnetic order is undecided, since the lowest states are too close to rank with confidence.", "The gap depends on the order: in r²SCAN+rVV10 and on the same k-points, another state, with opposed spins and no net moment, has a gap that is 0.13 eV wider."]}, "run_times": {"this_property": ["Our DFT code, r²SCAN+rVV10 single point with Bader charges (38 atoms, 100 k-points, spin-polarised): 90 s on 16 vCPUs (AMD EPYC)."]}}